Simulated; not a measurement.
{"formula": "CsK4AgP2", "space_group": "P6_3/mmc", "property": "orbital make-up of the electronic states", "method": {"name": "r²SCAN+rVV10, with Löwdin's projections of the states", "program": "our DFT code", "known_error": "In our tests on 61 crystals, our DFT code and VASP agreed within 0.05 eV on a centre and 1 point on a share nine times in ten, but another choice of orbitals often changes a share by 10 to 60% of itself, and typically moves a centre by 0.1 eV, or by 0.3 for an early metal's d and 0.7 for a metal's p."}, "notes": ["Our DFT code projects the states on free atoms' orbitals, made orthogonal by Löwdin's method, and our own script averages over energy, so counts and shares are approximate.", "A shell's centre is the mean energy of the middle 80% of its filled states, over all its element's atoms, and its marks are the means around their 10% and 90% points. Its count includes its share of the bonds, so a formally empty shell has one too.", "Energies are from the valence-band top, and states are counted down to −12 eV, or −17 for Cs 5p, K 3p and P 3p. A shell may have gaps between its marks, so its centre is a mean and needn't be a level. Weight in a distant band can pull a mark far out, and the centre too.", "The shares of the highest filled and the lowest empty state are means over any states that are degenerate with them. Those within 0.3 eV can differ, since a flatter band nearby can outweigh that state.", "The empty d shell of Cs isn't projected on, so the other atoms' shares take in part of that weight.", "These states are calculated without spin–orbit coupling, which would split Cs 5p."], "caution": "Some of these results are doubtful; see the notes after them.", "values": {"filled_shells": {"Cs 5p": {"electrons_per_atom": 5.9, "centre_eV": -9.84, "lower_mark_eV": -10.0, "upper_mark_eV": -9.6}, "K 3p": {"electrons_per_atom": 6.0, "centre_eV": -14.77, "lower_mark_eV": -14.9, "upper_mark_eV": -14.6}, "Ag 4d": {"electrons_per_atom": 9.8, "centre_eV": -4.2, "lower_mark_eV": -4.4, "upper_mark_eV": -3.8}, "P 3p": {"electrons_per_atom": 4.7, "centre_eV": -0.71, "lower_mark_eV": -2.4, "upper_mark_eV": -0.1}}, "shares_within_0.3_eV_of_the_valence_band_top_percent": {"P 3p": 84, "Ag 4d": 6, "the rest": 11}, "shares_within_0.3_eV_of_the_conduction_band_bottom_percent": {"P 3p": 9, "Ag 4d": 3, "the rest": 88}, "shares_of_the_highest_filled_state_percent": {"P 3p": 88, "Ag 4d": 6, "the rest": 6}, "shares_of_the_lowest_empty_state_percent": {"Ag 4d": 3, "P 3p": 1, "the rest": 96}}, "structure": {"cell": {"a": 5.743, "c": 18.777}, "sites": [["Cs", "2c", "1/3", "2/3", 0.25], ["K", "4e", 0, 0, 0.1375], ["K", "4f", "1/3", "2/3", 0.0487], ["Ag", "2d", "1/3", "2/3", 0.75], ["P", "4f", "1/3", "2/3", 0.6206]], "relaxed_in": "r²SCAN+rVV10", "starting_structure": "a calculated one, made by putting other elements into a structure from the Materials Project or the Crystallography Open Database and relaxing it with the learned potential PET-OMat"}, "ground_state": {"method": "r²SCAN+rVV10", "program": "our DFT code", "energy_above_hull_meV_per_atom": 8, "magnetic_order": "none"}, "notes_on_the_results": {"notes": ["The highest energy at which Cs 5p holds most of the states is −9.78 eV, and the next band begins 0.80 eV above that. The highest energy at which K 3p holds most of the states is −14.58 eV, and the next band begins 4.60 eV above that.", "The rest of the states lies in shells that aren't named, such as most elements' outer s, or in no orbital, as between the atoms. At the conduction-band bottom it is so large that the named shells are a poor description. Most metals' empty p shells aren't projected on, so their neighbours' counts and shares take in part of that weight.", "The remaining notes are on the crystal's structure and ground state.", "At its size, the gap in r²SCAN+rVV10 is typically 20 to 40% too narrow, by our tests, and can be under half the real one."]}, "run_times": {"this_property": ["Our DFT code, r²SCAN+rVV10 single point with density of states (16 atoms, 108 k-points, 363-point k-mesh for the density of states): 30 s on 16 vCPUs (Intel Xeon)."]}}